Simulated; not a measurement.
{"series": "Exchange of MeCp in Mn(MeCp)(CO)3 with a co-reactant, in the gas", "what_changes": "the co-reactant", "about": "These values are gathered from the members' own records, and the series may have further members that aren't given here. A pair of members is compared in the methods that have both. The methods disagree on it if two put it in opposite orders, each by more than any stated margin, and it's otherwise too close to tell if one is within that margin. Signs are counted likewise. A percentage is null where the mean size is within the margin. Agreement between methods doesn't show that they're right.", "quantities": [{"quantity": "the reaction's enthalpy at 298 K, in kJ/mol", "methods_and_checks": ["Single points, in Gaussian bases, on PBE0-D3(BJ) structures, with shared vibrational and spin–orbit terms. CCSD(T) is in a triple-zeta basis, with MP2's correction to quadruple zeta. A member may never have been made. The check that follows covers only the members that are marked as within it. On 30 measured exchange enthalpies (nearly all the mean, per ligand, of replacing all of a centre's halides, methyls or hydrides with HF or water), ωB97M-V is off by a mean of 5 kJ/mol (11%), and passes the marks that were set beforehand."], "members": [{"member": "HF, which leaves F on the centre and gives H–MeCp", "note": "ωB97M-V's reaction energy is 35 kJ/mol below CCSD(T)'s 217 (both electronic), so the main value is unsure. CCSD(T) is unsure for MnF(CO)3, whose T1 diagnostic is 0.045. Its own record has more doubts.", "ωB97M-V": 178.9, "PBE0-D3(BJ)": 183.6, "r²SCAN-D4": 177.9, "ωB97M(2)": 266.5, "CCSD(T)": 213.9}, {"member": "NH3, which leaves NH2 on the centre and gives H–MeCp", "note": "The reaction energy by ωB97M(2) lies 70 kJ/mol outside the range of ωB97M-V, PBE0-D3(BJ) and r²SCAN-D4. Either side may be wrong, as where one determinant describes a species badly. CCSD(T) is unsure for Mn(NH2)(CO)3, whose T1 diagnostic is 0.045. Its own record has more doubts.", "ωB97M-V": 243.1, "PBE0-D3(BJ)": 240.2, "r²SCAN-D4": 239.5, "ωB97M(2)": 313.4, "CCSD(T)": 264.0}, {"member": "H2O, which leaves OH on the centre and gives H–MeCp", "note": "The reaction energy by ωB97M(2) lies 69 kJ/mol outside the range of ωB97M-V, PBE0-D3(BJ) and r²SCAN-D4. Either side may be wrong, as where one determinant describes a species badly. CCSD(T) is unsure for Mn(OH)(CO)3, whose T1 diagnostic is 0.045. Its own record has more doubts.", "ωB97M-V": 202.6, "PBE0-D3(BJ)": 202.9, "r²SCAN-D4": 196.0, "ωB97M(2)": 272.0, "CCSD(T)": 222.9}], "agreement": {"margin": 4.0, "all methods": {"on_each_member's_sign": {"agree": 3, "disagree": 0}, "on_each_pair's_order": {"agree": 3, "disagree": 0}}, "PBE0-D3(BJ) against ωB97M-V": {"on_each_member's_sign": {"agree": 3, "disagree": 0}, "on_each_pair's_order": {"agree": 3, "disagree": 0}, "mean_difference": 0.7, "mean_absolute_difference_as_percent_of_the_mean_size": 1.3, "mean_absolute_difference_in_changes_between_members_as_percent_of_their_mean_size": 11.8}, "r²SCAN-D4 against ωB97M-V": {"on_each_member's_sign": {"agree": 3, "disagree": 0}, "on_each_pair's_order": {"agree": 3, "disagree": 0}, "mean_difference": -3.73, "mean_absolute_difference_as_percent_of_the_mean_size": 1.8, "mean_absolute_difference_in_changes_between_members_as_percent_of_their_mean_size": 8.7}, "ωB97M(2) against ωB97M-V": {"on_each_member's_sign": {"agree": 3, "disagree": 0}, "on_each_pair's_order": {"agree": 3, "disagree": 0}, "mean_difference": 75.8, "mean_absolute_difference_as_percent_of_the_mean_size": 36.4, "mean_absolute_difference_in_changes_between_members_as_percent_of_their_mean_size": 28.3}, "CCSD(T) against ωB97M-V": {"on_each_member's_sign": {"agree": 3, "disagree": 0}, "on_each_pair's_order": {"agree": 3, "disagree": 0}, "mean_difference": 25.4, "mean_absolute_difference_as_percent_of_the_mean_size": 12.2, "mean_absolute_difference_in_changes_between_members_as_percent_of_their_mean_size": 22.9}}}, {"quantity": "the saddle point's enthalpy over the separate reactants at 298 K, in kJ/mol", "methods_and_checks": ["Single points, in Gaussian bases, on PBE0-D3(BJ) structures, with shared vibrational and spin–orbit terms. CCSD(T) is in a triple-zeta basis, with MP2's correction to quadruple zeta. A member may never have been made. The check that follows covers only the members that are marked as within it. A check on 9 measured activation energies (of β-hydride elimination from alkyls of B, Al and Ga, and of the decay of SiH4, Si2H6 and GeH4) missed its marks, as only 5 gave a saddle in PBE0. With ωB97M-V added for such saddles, 9 of the same cases give one, and ωB97M-V is off by a mean of 10 kJ/mol (6.3%), and most on Si2H6, whose saddle lies under its products. Its changes between like molecules are 83% off, and too few are clear for a verdict. Any complex of the two reactants isn't calculated here. Where a Lewis acid meets a base such as NH3 or H2O, the barrier from their complex can be higher by 100 kJ/mol or more."], "members": [{"member": "HF, which leaves F on the centre and gives H–MeCp", "note": "In enthalpy the saddle lies below the separate products, so parting those takes more than this barrier. ωB97M-V's reaction energy is 35 kJ/mol below CCSD(T)'s 217 (both electronic), so the main value is unsure. Its own record has more doubts.", "ωB97M-V": 155.5, "PBE0-D3(BJ)": 150.6, "r²SCAN-D4": 136.7, "ωB97M(2)": 214.4, "CCSD(T)": 185.4}, {"member": "NH3, which leaves NH2 on the centre and gives H–MeCp", "note": "In enthalpy the saddle lies below the separate products, so parting those takes more than this barrier. The reaction energy by ωB97M(2) lies 70 kJ/mol outside the range of ωB97M-V, PBE0-D3(BJ) and r²SCAN-D4. Either side may be wrong, as where one determinant describes a species badly. Its own record has more doubts.", "ωB97M-V": 235.2, "PBE0-D3(BJ)": 216.1, "r²SCAN-D4": 207.5, "ωB97M(2)": 272.0, "CCSD(T)": 241.8}, {"member": "H2O, which leaves OH on the centre and gives H–MeCp", "note": "In enthalpy the saddle lies below the separate products, so parting those takes more than this barrier. The reaction energy by ωB97M(2) lies 69 kJ/mol outside the range of ωB97M-V, PBE0-D3(BJ) and r²SCAN-D4. Either side may be wrong, as where one determinant describes a species badly. Its own record has more doubts.", "ωB97M-V": 200.3, "PBE0-D3(BJ)": 186.4, "r²SCAN-D4": 173.3, "ωB97M(2)": 248.9, "CCSD(T)": 216.9}], "agreement": {"margin": 4.0, "all methods": {"on_each_member's_sign": {"agree": 3, "disagree": 0}, "on_each_pair's_order": {"agree": 3, "disagree": 0}}, "PBE0-D3(BJ) against ωB97M-V": {"on_each_member's_sign": {"agree": 3, "disagree": 0}, "on_each_pair's_order": {"agree": 3, "disagree": 0}, "mean_difference": -12.6, "mean_absolute_difference_as_percent_of_the_mean_size": 6.4, "mean_absolute_difference_in_changes_between_members_as_percent_of_their_mean_size": 17.8}, "r²SCAN-D4 against ωB97M-V": {"on_each_member's_sign": {"agree": 3, "disagree": 0}, "on_each_pair's_order": {"agree": 3, "disagree": 0}, "mean_difference": -24.5, "mean_absolute_difference_as_percent_of_the_mean_size": 12.4, "mean_absolute_difference_in_changes_between_members_as_percent_of_their_mean_size": 11.2}, "ωB97M(2) against ωB97M-V": {"on_each_member's_sign": {"agree": 3, "disagree": 0}, "on_each_pair's_order": {"agree": 3, "disagree": 0}, "mean_difference": 48.1, "mean_absolute_difference_as_percent_of_the_mean_size": 24.4, "mean_absolute_difference_in_changes_between_members_as_percent_of_their_mean_size": 27.7}, "CCSD(T) against ωB97M-V": {"on_each_member's_sign": {"agree": 3, "disagree": 0}, "on_each_pair's_order": {"agree": 3, "disagree": 0}, "mean_difference": 17.7, "mean_absolute_difference_as_percent_of_the_mean_size": 9.0, "mean_absolute_difference_in_changes_between_members_as_percent_of_their_mean_size": 29.2}}}]}